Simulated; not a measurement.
{"formula": "Ba3CaTa2O9", "space_group": "P-3m1", "property": "Bader charges", "method": {"name": "r²SCAN, with Bader's analysis of the density", "program": "our DFT code", "known_error": "In our tests on over 100 crystals, our DFT code's and VASP's mean charges of an element differed by 0.01 e in the median, and by about 0.3 e at most, in perchlorates, where our DFT code's match a calculation with all the electrons."}, "notes": ["A Bader charge is not an oxidation state: in a salt it's usually smaller, and in an alloy it also counts how the atoms share the space.", "Our own script averages the atoms' charges, and gives any maximum of the density on a bond between two like atoms of a non-metal or metalloid to those atoms.", "The values leave out spin–orbit coupling.", "The remaining notes are on the crystal's structure and ground state.", "In a wide-gap oxide of Ti, V, Nb, Ta, Mo or W, the gap in r²SCAN is typically 0 to 15% below the measured edge of absorption, by our tests."], "values": {"mean_charges_e": {"Ba": 1.6, "Ca": 1.57, "Ta": 2.96, "O": -1.37}, "mean_basin_volumes_Å3": {"Ba": 22.7, "Ca": 10.7, "Ta": 9.0, "O": 13.8}}, "structure": {"cell": {"a": 5.908, "c": 7.298}, "sites": [["Ba", "1a", 0, 0, 0], ["Ba", "2d", "1/3", "2/3", 0.3324], ["Ca", "1b", 0, 0, 0.5], ["Ta", "2d", "1/3", "2/3", 0.8316], ["O", "3e", 0.5, 0, 0], ["O", "6i", 0.1772, 0.8228, 0.687]], "relaxed_in": "r²SCAN", "starting_structure": "a calculated one from the Materials Project"}, "ground_state": {"method": "r²SCAN", "program": "our DFT code", "energy_above_hull_meV_per_atom": 0, "magnetic_order": "none"}, "run_times": {"this_property": ["Our DFT code, r²SCAN single point with Bader charges (15 atoms, 240 k-points): 18 s on 4 vCPUs (AMD EPYC)."]}}